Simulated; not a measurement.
{"formula": "Zr4MnRh3", "space_group": "P4/mmm", "property": "magnetic moments under pressure", "method": {"name": "r²SCAN, from cells of slightly less and more volume with the shape and atoms relaxed, at 0 K", "program": "dft", "known_error": "In our tests of r²SCAN on three strongly magnetic metals, the net moment's fall with pressure was within 12% of the measured one in two of them, but three times too small in YFe₂, and in 29 crystals whose d ln m/d ln V was 1 or more, another meta-GGA found no magnetic order in half, and typically differed by a factor of two in the rest."}, "notes": ["The remaining notes are on the crystal's structure and ground state.", "r²SCAN can give a metal moments that are too large, or that the real one lacks, and can choose the wrong order."], "caution": "The crystal's structure or ground state is in some doubt; see the notes after the results.", "values": {"log_moment_slope_with_log_volume": 1.32, "hydrostatic_bulk_modulus_GPa": 139}, "structure": {"cell": {"a": 3.285, "c": 13.263}, "sites": [["Zr", "2g", 0, 0, 0.1304], ["Zr", "2g", 0, 0, 0.377], ["Mn", "1c", 0.5, 0.5, 0], ["Rh", "1d", 0.5, 0.5, 0.5], ["Rh", "2h", 0.5, 0.5, 0.259]], "relaxed_in": "r²SCAN", "starting_structure": "a calculated one from the Alexandria database"}, "ground_state": {"method": "r²SCAN", "program": "dft", "energy_above_hull_meV_per_atom": 64, "magnetic_order": "antiferromagnetic", "kind_of_order_is_decided_in_this_method": false}, "notes_on_the_results": {"notes": ["With 2% less and more volume (steps of 0.02 in ln V), and the shape and atoms relaxed, in the same magnetic order, the pressure changes by +2.89 and −2.68 GPa, which is a bulk modulus of 139 GPa. Each 1% of volume changes a by 0.35% and c by 0.30%.", "The integral of the spin density's size, which is 0.64 μB per atom, changes by −2.70% when squeezed and by +2.57% when stretched, so d ln m/d ln V is 1.32.", "The remaining notes are on the crystal's structure and ground state.", "The magnetic order is undecided, since the lowest states are too close to rank with confidence."]}, "run_times": {"this_property": ["r²SCAN relaxation in a fixed cell, 7 runs (16 atoms, 324 k-points, spin-polarised): from 38 s (2 steps) to 80 s (4 steps) on 16 vCPUs (AMD EPYC), summing to 6.6 min."]}}